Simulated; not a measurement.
{"formula": "Ca6In2NF", "space_group": "Fm-3m", "property": "orbital make-up of the electronic states", "method": {"name": "r²SCAN, with Löwdin's projections of the states", "program": "our DFT code", "known_error": "In our tests on 61 crystals, our DFT code and VASP agreed within 0.05 eV on a centre and 1 point on a share nine times in ten, but another choice of orbitals often changes a share by 10 to 60% of itself, and typically moves a centre by 0.1 eV, or by 0.3 for an early metal's d and 0.7 for a metal's p."}, "notes": ["Our DFT code projects the states on free atoms' orbitals, made orthogonal by Löwdin's method, and our own script averages over energy, so counts and shares are approximate.", "The remaining notes are on the crystal's structure and ground state.", "r²SCAN can give a metal moments that are too large, or that the real one lacks, and can choose the wrong order."], "caution": "The crystal's structure or ground state is in some doubt; see the notes after the results.", "values": {"filled_shells": null, "shares_at_the_fermi_level_percent": null}, "structure": {"cell": {"a": 9.885}, "sites": [["Ca", "24e", 0.2402, 0, 0], ["In", "8c", 0.25, 0.25, 0.25], ["N", "4a", 0, 0, 0], ["F", "4b", 0.5, 0.5, 0.5]], "relaxed_in": "r²SCAN", "starting_structure": "a calculated one from the Materials Project"}, "ground_state": {"method": "r²SCAN", "program": "our DFT code", "energy_above_hull_meV_per_atom": 0, "magnetic_order": "ferromagnetic", "kind_of_order_is_decided_in_this_method": false}, "notes_on_the_results": {"notes": ["A run for this analysis departs from the ground state's: a moment differs by 0.22 μB. So one of the two isn't converged, or they are in different states. For that reason its figures, which follow, don't count as the crystal's values. Filled states per atom, of the shells that this analysis covers, with their centre, and in brackets their mean energies around the 10% and the 90% mark: In 5s, 1.6 electrons at −5.14 eV (−5.69 to −3.38); In 5p, 3.6 electrons at −0.90 eV (−2.11 to −0.15); N 2p, 4.9 electrons at −2.65 eV (−2.84 to −1.65); F 2p, 5.8 electrons at −7.96 eV (−8.01 to −7.92). Energies are from the Fermi level, and states are counted down to −12 eV, or −17 for In 5s. A shell may have gaps between its marks, and a little weight in a distant band can pull either one far out.", "A run for this analysis departs from the ground state's: a moment differs by 0.22 μB. So one of the two isn't converged, or they are in different states. For that reason its figures, which follow, don't count as the crystal's values. States at the Fermi level, per eV and per atom of each element: Ca 3d 0.490, In 5s 0.018, In 5p 1.568, N 2p 0.024 and F 2p 0.009. So the states there are 46% Ca 3d, 1% In 5s, 49% In 5p and 5% in other orbitals. The d shell of Ca is wide enough to take in part of its neighbours' states, so its share can be too high. All the states, of both spins, per eV and atom: 0.644 at the Fermi level. Below it they average 0.618 over 0.3 eV and 0.565 over 1.5 eV, and above it 0.427 and 0.171. Within 1.5 eV of the Fermi level, and averaged over about 0.1 eV, that density is highest (0.65) at −1.00 eV, and stays above half of that from −1.58 to +0.38 eV, which reaches beyond those 1.5 eV. It is lowest (0.014) at +0.85 eV.", "The remaining notes are on the crystal's structure and ground state.", "The magnetic order is undecided, since a rougher run with opposed spins, which are slight within the atomic spheres, ended near or below parallel spins and wasn't followed up."]}, "run_times": {"this_property": ["Our DFT code, r²SCAN single point with density of states, 4 runs (10 atoms, 12×12×12 k-mesh for the density of states, spin-polarised): from 23 s (6×6×6 k-mesh) to 37 s (10×10×10 k-mesh) on 16 vCPUs (AMD EPYC), summing to 2.0 min.", "Of these, the runs added for the analysis of the shells (methods run: r²SCAN) used 17 vCPU-minutes.", "Of these, the runs added for the analysis of the Fermi level (methods run: r²SCAN) used 16 vCPU-minutes.", "A calculation may also rest on runs that weren't added for it."]}}